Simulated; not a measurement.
{"formula": "Pb2MgSnCl8", "space_group": "P2/m", "property": "Bader charges", "method": {"name": "r²SCAN+rVV10, with Bader's analysis of the density", "program": "our DFT code", "known_error": "In our tests on over 100 crystals, our DFT code's and VASP's mean charges of an element differed by 0.01 e in the median, and by about 0.3 e at most, in perchlorates, where our DFT code's match a calculation with all the electrons."}, "notes": ["Sites are numbered by element in the order of the structure's list, and are given only where an element's atoms differ by 0.05 e or more.", "A Bader charge is not an oxidation state: in a salt it's usually smaller, and in an alloy it also counts how the atoms share the space.", "Our own script averages the atoms' charges, and gives any maximum of the density on a bond between two like atoms of a non-metal or metalloid to those atoms.", "The values leave out spin–orbit coupling.", "The remaining notes are on the crystal's structure and ground state.", "Without spin–orbit coupling, the gap in r²SCAN+rVV10 of a halide of Tl or Pb is typically about 10% too narrow.", "With spin–orbit coupling a gap in r²SCAN+rVV10 is usually too narrow, so it needn't be nearer the real one than the gap without."], "structure": {"cell": {"a": 6.275, "b": 8.316, "c": 6.533, "beta": 90.15}, "sites": [["Pb", "2i", 0, 0.2371, 0], ["Mg", "1g", 0.5, 0, 0.5], ["Sn", "1h", 0.5, 0.5, 0.5], ["Cl", "2m", 0.2792, 0, 0.8213], ["Cl", "2n", 0.2512, 0.5, 0.8546], ["Cl", "4o", 0.2686, 0.2242, 0.3606]], "relaxed_in": "r²SCAN+rVV10", "starting_structure": "a calculated one from the Alexandria database"}, "values": {"mean_charges_e": {"Pb": 1.35, "Mg": 1.75, "Sn": 1.38, "Cl": -0.73}, "charges_of_unlike_sites_e": {"Cl1": -0.74, "Cl2": -0.67, "Cl3": -0.75}, "mean_basin_volumes_Å3": {"Pb": 24.0, "Mg": 5.7, "Sn": 23.0, "Cl": 32.6}}, "ground_state": {"method": "r²SCAN+rVV10", "program": "our DFT code", "energy_above_hull_meV_per_atom": 76, "magnetic_order": "none"}, "run_times": {"this_property": ["Our DFT code, r²SCAN+rVV10 single point with Bader charges (12 atoms, 108 k-points): 20 s on 16 vCPUs (Intel Xeon)."]}}